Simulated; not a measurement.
{"formula": "C2H7N4NaO2", "space_group": "Pnma", "property": "orbital make-up of the electronic states", "method": {"name": "r²SCAN+rVV10, with Löwdin's projections of the states", "program": "our DFT code", "known_error": "In our tests on 61 crystals, our DFT code and VASP agreed within 0.05 eV on a centre and 1 point on a share nine times in ten, but another choice of orbitals often changes a share by 10 to 60% of itself, and typically moves a centre by 0.1 eV, or by 0.3 for an early metal's d and 0.7 for a metal's p."}, "notes": ["Our DFT code projects the states on free atoms' orbitals, made orthogonal by Löwdin's method, and our own script averages over energy, so counts and shares are approximate.", "A shell's centre is the mean energy of the middle 80% of its filled states, over all its element's atoms, and its marks are the means around their 10% and 90% points. Its count includes its share of the bonds, so a formally empty shell has one too.", "What a shell has below the lowest energy that is counted, as in the 2s bands of N, O and F, is left out, so its count can be short.", "Energies are from the valence-band top, and states are counted down to −12 eV. A shell may have gaps between its marks, so its centre is a mean and needn't be a level. Weight in a distant band can pull a mark far out, and the centre too.", "The shares of the highest filled and the lowest empty state are means over any states that are degenerate with them. Those within 0.3 eV can differ, since a flatter band nearby can outweigh that state.", "The rest of the states lies in shells that aren't named, such as most elements' outer s, or in no orbital, as between the atoms. Most metals' empty p shells aren't projected on, so their neighbours' counts and shares take in part of that weight.", "The remaining notes are on the crystal's structure and ground state.", "The gap in r²SCAN+rVV10 is typically 20 to 30% too narrow, by our tests."], "structure": {"cell": {"a": 6.833, "b": 6.748, "c": 12.01}, "sites": [["Na", "4c", 0.1331, 0.25, 0.2241], ["C", "4c", 0.1182, 0.25, 0.518], ["C", "4c", 0.3339, 0.25, 0.5282], ["O", "8d", 0.1263, 0.5098, 0.7796], ["N", "4c", 0.0169, 0.25, 0.4228], ["N", "4c", 0.3163, 0.25, 0.938], ["N", "4c", 0.3284, 0.25, 0.0469], ["N", "4c", 0.4974, 0.25, 0.8946], ["H", "4c", 0.3751, 0.25, 0.6157], ["H", "8d", 0.0777, 0.0789, 0.7212], ["H", "8d", 0.1028, 0.6197, -0.0115], ["H", "8d", 0.1755, 0.0778, 0.8379]], "relaxed_in": "r²SCAN+rVV10", "starting_structure": "a measured one from the Crystallography Open Database"}, "values": {"filled_shells": {"C 2p": {"electrons_per_atom": 2.8, "centre_eV": -3.91, "lower_mark_eV": -8.0, "upper_mark_eV": -0.5}, "O 2p": {"electrons_per_atom": 5.1, "centre_eV": -3.1, "lower_mark_eV": -6.8, "upper_mark_eV": -0.8}, "N 2p": {"electrons_per_atom": 3.3, "centre_eV": -2.81, "lower_mark_eV": -8.8, "upper_mark_eV": -0.3}, "H 1s": {"electrons_per_atom": 0.5, "centre_eV": -4.91, "lower_mark_eV": -7.4, "upper_mark_eV": -2.4}}, "shares_within_0.3_eV_of_the_valence_band_top_percent": {"N 2p": 59, "C 2p": 31, "H 1s": 6, "O 2p": 3, "the rest": 1}, "shares_within_0.3_eV_of_the_conduction_band_bottom_percent": {"N 2p": 87, "H 1s": 4, "O 2p": 2, "C 2p": 1, "the rest": 6}, "shares_of_the_highest_filled_state_percent": {"N 2p": 63, "C 2p": 30, "H 1s": 5, "O 2p": 1}, "shares_of_the_lowest_empty_state_percent": {"N 2p": 86, "H 1s": 5, "O 2p": 2, "C 2p": 1, "the rest": 6}}, "ground_state": {"method": "r²SCAN+rVV10", "program": "our DFT code", "energy_above_hull_meV_per_atom": 155, "magnetic_order": "none"}, "notes_on_the_results": {"notes": ["The remaining notes are on the crystal's structure and ground state.", "Its volume ends 7% smaller than in the measured structure from which it began. The calculation leaves out thermal and zero-point expansion."]}, "run_times": {"this_property": ["Our DFT code, r²SCAN+rVV10 single point with density of states (64 atoms, 48 k-points, 360-point k-mesh for the density of states): 80 s on 16 vCPUs (AMD EPYC)."]}}